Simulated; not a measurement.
{"formula": "HfN", "space_group": "Fm-3m", "property": "relaxed structure and ground state", "method": {"name": "PBEsol", "program": "dft", "in_general": "The crystal is relaxed with density functional theory in a plane-wave PAW code, using PBEsol, a GGA functional, with spin. DFT starts from a learned potential's guess (PET-MAD or PET-OMat) where that lies near the starting structure, and from the starting structure too where the guess goes far. A few collinear magnetic orders are tried wherever a moment survives, and the relaxation keeps the starting symmetry unless such an order lowers it. All this is at 0 K, for perfectly ordered crystals, without zero-point energy, spin–orbit coupling, a Hubbard U or long-range dispersion forces."}, "values": {"volume_Å3_per_atom": 11.4, "density_g_per_cm3": 14.02, "formation_energy_eV_per_atom": -1.875, "band_gap_eV": 0.0, "magnetic_order": "none"}, "structure": {"cell": {"a": 4.501}, "sites": [["Hf", "4a", 0, 0, 0], ["N", "4b", 0.5, 0.5, 0.5]], "relaxed_in": "PBEsol", "starting_structure": "a measured one from the Crystallography Open Database", "before_relaxation": {"space_group": "Fm-3m", "cell": {"a": 4.518}, "sites": [["Hf", "4a", 0, 0, 0], ["N", "4b", 0.5, 0.5, 0.5]]}}, "measured": ["Measured at an unlisted temperature: a = 4.518 Å (Rudy, Metallurgical Transactions 1, 1249, 1970; COD 1539063). The relaxed volume is 1.1% smaller."], "notes_on_the_results": {"notes": ["Relaxed HfN: space group Fm-3m, 2 atoms in the primitive cell, 11.40 Å³ per atom, 14.02 g/cm³", "Neighbours: Hf has 6 N at 2.25 Å and 12 Hf at 3.18 Å [HfN₆ octahedron]. N has 6 Hf at 2.25 Å.", "Formation energy: −1.875 eV per atom, from hcp Hf (space group P6_3/mmc) and N₂ molecules.", "Magnetism: no moments. No lower state came from starting with parallel spins.", "Band gap (PBEsol): none, so it is a metal. The density of states at the Fermi level, averaged over about 0.1 eV, is 0.30 per eV per atom."]}, "run_times": {"this_calculation": ["PBEsol single point, 4 runs (2 atoms): from 1 s (13×13×13 k-mesh, light settings) to 5 s (13×13×13 k-mesh, spin-polarised, light settings) on 4 vCPUs (Intel Xeon), summing to 12 s.", "PBEsol relaxation, 2 runs (2 atoms): 15 s (21×21×21 k-mesh, 3 steps) and 27 s (16×16×16 k-mesh, 5 steps) on 4 vCPUs (Intel Xeon).", "PBEsol single point with band energies (2 atoms, 12×12×12 k-mesh, bands at 298 k-points): 3 s on 4 vCPUs (Intel Xeon).", "Together these used 3.8 vCPU-minutes."]}}